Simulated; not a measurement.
{"formula": "Ba3SrSb2O9", "space_group": "P-1", "property": "point defect", "of": {"defect": "O vacancy", "site": ["O", "2i", 0.0542, 0.5641, 0.2346]}, "method": {"name": "HSE06 supercell at one k-point, with the atoms held where r²SCAN left them after a search in PBEsol, and corrected for its size", "program": "VASP 6.6.1, with our DFT code for the band gap and the permittivities, and pydefect 0.10.1 for the correction", "known_error": "Seven anion vacancies' levels were 0.5 eV from measured ones on average."}, "notes": ["VASP then ran HSE06 on three of the defect's structures and on the perfect cell, with the atoms held. Those are the states that were stable in r²SCAN or might become so, and the hybrid hasn't tested any other charge. The valence-band top is the perfect cell's highest level, moved by r²SCAN's step from its k-point to the true top, and the gap of 5.1 eV is HSE06's by our DFT code. These values leave out spin–orbit coupling, which hardly changes the ground state's gap.", "Only the nearest neighbours are listed, so longer bonds may be left out.", "The remaining notes are on the crystal's structure and ground state.", "The gap in r²SCAN is typically 20 to 30% too narrow, by our tests."], "caution": "Some of these results are doubtful; see the notes after them.", "structure": {"cell": {"a": 6.114, "b": 6.118, "c": 15.173, "alpha": 90.17, "beta": 91.99, "gamma": 119.79}, "sites": [["Ba", "2i", 0.0115, 1.005, 0.2498], ["Ba", "2i", 0.3087, 0.6465, 0.9067], ["Ba", "2i", 0.3567, 0.6781, 0.5976], ["Sr", "1a", 0, 0, 0], ["Sr", "1b", 0, 0, 0.5], ["Sb", "2i", 0.3087, 0.6493, 0.344], ["Sb", "2i", 0.3591, 0.6874, 0.1562], ["O", "2i", 0.0542, 0.5641, 0.2346], ["O", "2i", 0.0815, 0.327, 0.3939], ["O", "2i", 0.1761, 0.8421, 0.3981], ["O", "2i", 0.1774, 0.3999, 0.0767], ["O", "2i", 0.2756, 0.908, 0.0906], ["O", "2i", 0.3131, 0.1996, 0.891], ["O", "2i", 0.4151, 0.2602, 0.5713], ["O", "2i", 0.4378, 0.486, 0.2544], ["O", "2i", 0.5151, 0.9468, 0.2612]], "relaxed_in": "r²SCAN", "starting_structure": "a measured one from the Crystallography Open Database"}, "values": {"host_band_gap_eV": 5.12, "stable_charges": [2, 0], "further_charges_may_be_stable": true, "transition_levels": [{"charges": "+2/0", "above_valence_band_eV": 2.91, "below_conduction_band_eV": 2.22}]}, "ground_state": {"method": "r²SCAN", "program": "our DFT code", "energy_above_hull_meV_per_atom": 0, "magnetic_order": "none"}, "notes_on_the_results": {"notes": ["Charges from +2 to 0 were calculated, in a supercell of 90 atoms whose images lie 10.6 Å apart. There, at one mean-value k-point, away from Γ, VASP relaxed nine defect structures with PBEsol, and then, with r²SCAN, the best at each charge that the defect held. A relaxation stops, often at its first step in the second functional, once it is predicted to gain under 4 meV more in the first or 8 meV in the second, and that gain is counted. One that runs out of steps may have up to 50 meV left. The size correction (after Kumagai and Oba) uses a static permittivity of 16 to 28 by axis. Of three sites it is on the one that is lowest at a charge of +2, by 0.64 and 0.68 eV in PBEsol. Its other charges were started only there, and on another site its levels may differ. Of the nine sites that O has, only three were calculated.", "As the Fermi level rises through the gap, the defect's charge goes from +2 to 0. (+2/0) lies 2.91 eV above the valence-band top and 2.22 eV below the conduction-band bottom. It takes more than one electron at once (negative U), and there the charge +1 lies 0.50 eV higher. No negative state was found to be stable in the gap.", "Counting from the valence-band top, the study from r²SCAN's energies, in the same gap, has (+2/0) at 2.84 eV.", "At a charge of +2, one O atom nearby moves 1.7 Å, to lie between two empty sites, and then has 2 Sb at 1.98 to 2.04 Å and 1 Ba at 2.75 Å. At a charge of 0, its 2 nearest Sb (at first 2.05 to 2.11 Å away) move by up to 0.2 Å outwards and 0.1 Å inwards.", "No run was made at a negative charge, since the search stops where PBEsol shows no level of the defect's own for more electrons, so such a state isn't ruled out.", "HSE06 often makes so wide a gap too narrow, by a few tenths of an eV or, in the widest, by over 2 eV, so levels may lie further from one edge or both than is given, and one just inside the true gap may be missed."]}, "run_times": {"this_property": ["Our DFT code, r²SCAN single point (30 atoms, 24 k-points): 8 s on 16 vCPUs (Intel Xeon).", "Our DFT code, HSE06 single point with band energies (30 atoms, 12 k-points, bands at 4 k-points): 5.0 min on 16 vCPUs (Intel Xeon).", "Our DFT code, r²SCAN single point with band energies (30 atoms, 50 k-points, bands at 4 k-points): 22 s on 16 vCPUs (Intel Xeon).", "Our DFT code, r²SCAN DFPT Γ-point phonons, permittivity and Born charges with their ground state (30 atoms, 24 k-points, further k-points of its own for the field's response): 2.7 min on 16 vCPUs (AMD EPYC).", "pydefect, finite-size charge corrections, 10 runs: 2 to 4 s each on 4 vCPUs, summing to 26 s.", "Its runs, timed or not, include those on the perfect crystal, and the semilocal search for the defect's structures."]}}